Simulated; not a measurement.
{"formula": "TiSnO4", "space_group": "Cm", "property": "point defect", "of": {"defect": "Sb on Sn's site", "site": ["Sn", "2a", 0.6811, 0, 0.6532]}, "method": {"name": "r²SCAN supercell at one k-point, searched from several starting structures in PBEsol, relaxed in VASP, given its energies by single points in our DFT code, corrected for its size, and set against HSE06's band edges", "program": "VASP 6.6.1 for the supercells' structures, with our DFT code for their energies, our DFT code for the band edges and the permittivity, and pydefect 0.10.1 for the correction", "known_error": "Twenty donors' levels were 0.15 eV from measured ones on average, but the seven deeper than 0.1 eV were 0.4 off and the worst 1.4; formation energies were 0.5 eV off for Schottky and Frenkel pairs, nearly all in halides, and a like calculation of neutral oxygen vacancies was 0.8 eV off. All those tests but the oxygen vacancies' had VASP's energies for the supercells, and not our DFT code's. The cells weren't relaxed again in our DFT code, which would usually change the energies only slightly. A capture's relaxation and emission peak are more sensitive to that."}, "notes": ["Charges from +1 to −1 were calculated, in a supercell of 90 atoms whose images lie 9.9 Å apart. There, at one mean-value k-point, away from Γ, VASP relaxed twelve defect structures with PBEsol, and then, with r²SCAN, the best at each charge that the defect held. A relaxation stops, often at its first step in the second functional, once it is predicted to gain under 4 meV more in the first or 8 meV in the second, and that gain is counted. One that runs out of steps may have up to 50 meV left. The size correction (after Kumagai and Oba) uses a static permittivity of 19 to 59 by axis. Of three sites it is on the one that is lowest at a charge of +1, by 0.03 and 0.10 eV in PBEsol. Its other charges were started only there, and on another site its levels may differ.", "The remaining notes are on the crystal's structure and ground state.", "The gap in r²SCAN is typically 20 to 30% too narrow, by our tests."], "caution": "Some of these results are doubtful; see the notes after them.", "structure": {"cell": {"a": 9.078, "b": 6.603, "c": 7.346, "beta": 112.33}, "sites": [["Ti", "2a", 0, 0, 0], ["Ti", "2a", 0.02, 0, 0.5073], ["Ti", "2a", 0.3414, 0, 0.8175], ["Sn", "2a", 0.343, 0, 0.317], ["Sn", "2a", 0.6761, 0, 0.1499], ["Sn", "2a", 0.6811, 0, 0.6532], ["O", "2a", 0.1153, 0, 0.7772], ["O", "2a", 0.2446, 0, 0.5303], ["O", "2a", 0.4383, 0, 0.1052], ["O", "2a", 0.5667, 0, 0.8463], ["O", "2a", 0.7909, 0, 0.4534], ["O", "2a", 0.9136, 0, 0.1893], ["O", "4b", 0.0144, 0.297, 0.4802], ["O", "4b", 0.1692, 0.1922, 0.1442], ["O", "4b", 0.351, 0.3019, 0.829]], "relaxed_in": "r²SCAN", "starting_structure": "a calculated one from the Materials Project"}, "values": {"host_band_gap_eV": 3.67, "stable_charges": [1, 0, -1], "transition_levels": [{"charges": "+1/0", "above_valence_band_eV": 3.2, "below_conduction_band_eV": 0.47, "kind": "electron localised at the defect"}, {"charges": "0/-1", "above_valence_band_eV": null, "below_conduction_band_eV": null}], "formation_energy_with_fermi_level_at_valence_band_top_eV": {"+1": -2.85, "0": 0.35, "-1": 3.96}, "formation_energy_with_fermi_level_in_mid_gap_eV": -1.01, "growth_for_these_energies": {"favours_the_defect": "most", "chemical_potentials_from_elements_at_0_K_eV": {"Sb": -0.57, "Sn": -1.68}, "in_equilibrium_with": ["the phases into which the crystal would decompose, in its place", "solid SnO₂ from the Materials Project", "solid SbO₂ from the Materials Project"]}, "unpaired_electrons": {"+1": 0, "0": 1, "-1": 0}, "capture_of_a_carrier": {"charge_before": 0, "captures": "hole", "zero_phonon_line_eV": 3.2, "relaxation_energy_eV": 0.64, "mean_phonon_energy_meV": 80, "huang_rhys_factor": 8.0, "classical_barrier_to_nonradiative_capture_eV": 2.53, "emission_peak_if_radiative_eV": 2.56, "emission_width_at_300_K_eV": 0.56}}, "ground_state": {"method": "r²SCAN", "program": "our DFT code", "energy_above_hull_meV_per_atom": 34, "magnetic_order": "none"}, "notes_on_the_results": {"notes": ["Aligned by the mean electrostatic potential, HSE06's valence-band top lies 0.76 eV below r²SCAN's, and its conduction-band bottom 0.50 eV above r²SCAN's, whose gap is 2.41 eV with the supercell's settings. These values leave out spin–orbit coupling, which hardly changes the ground state's gap. Unless it is said below, a deep level stays put while those edges move, so its depth changes by that edge's shift.", "The formation energies and levels are from single points in our DFT code with r²SCAN, at the same k-point, on the structures that VASP relaxed: the perfect cell's and the defect's at charges of +1 and −1, and also as the trapped electron distorts it. The elements' energies are our DFT code's too, as the chemical potentials are. The structures, the spins, the orbitals that decide which states count and the relaxation that follows a capture are VASP's. So are r²SCAN's own gap and band edges above, and the energy by which the perfect crystal traps a carrier, which therefore compares only roughly with the energies here.", "At the level (+1/0) the electron is localised on a single Ti (one with 6 O neighbours). Its energy is taken from the orbital that it fills, in the distorted cell with that orbital empty, since r²SCAN would spread it out, and moves with the conduction-band bottom from r²SCAN to HSE06. The level (0/−1) isn't settled, since if the localised electron comes out too deep, it comes out too near the conduction band. The crossing (+1/−1) doesn't depend on that, and lies 3.40 eV above the valence-band top.", "At a charge of +1, it has 6 O at 1.99 Å, where Sn had 6 O at 2.06 Å. At a charge of −1, it has 6 O at 2.13 Å, where Sn had 6 O at 2.06 Å. At a charge of 0 the defect has the localised electron. 83% of its orbital is on one Ti. The Ti's 6 bonds to O, of 1.85 to 2.21 Å, change by between −0.02 and +0.06 Å.", "These energies put the crystal 34 meV per atom above its competing phases of other formulas, so it is taken as level with them, which narrows the chemical potentials' range or fixes them.", "At a charge of 0 the defect can capture a hole from the valence-band top, which frees 3.20 eV. The atoms then move, by 1.2 amu^½ Å in mass-weighted distance, and give 0.64 eV to phonons, so the emission peaks at 2.56 eV. Of that relaxation, 0.27 eV is the correction for the cell's size, mostly for the ions' polarisation beyond it. The motion and its forces are only those within the cell. By the forces that set off that motion, the phonons' mean energy is 80 meV, and so the Huang–Rhys factor is 8.0. That makes the band 0.54 eV wide at half its height in the cold, and 0.56 eV at 300 K. The two states' parabolas cross 2.5 eV up, which is the classical barrier to capture without light. Any error in HSE06's gap passes into these energies. Stiff modes rule the phonons' mean energy, so the Huang–Rhys factor is a lower bound. The hole is taken from its band's edge, though by this method it first traps itself in this crystal, by 0.37 eV, which would lower the zero-phonon line by as much. In our tests in GaN, this method's emission peaks were 0.15 to 0.9 eV too low.", "By this method an electron also traps itself in the perfect crystal, by 0.29 eV, so no more than the rest of its depth binds it to the defect.", "These numbers aren't settled, and are only for information. Counted from the valence-band top, the runs put the level (0/−1) at 3.60 eV.", "O₂ is taken as no richer than at 1000 K and 1 bar, and all else is at 0 K. With the Fermi level less than 2.85 eV above the valence-band top its energy is below zero, so it would form until it had pushed the Fermi level back.", "The charge 0 is stable by only 0.20 eV, which is within this method's error, so it may not be stable at all. Only the nearest neighbours are listed, so longer bonds may be left out. In such a compound of Ti, HSE06's gap may be too wide as well as too narrow, and the levels' depths err with it. The edges' error also passes into the formation energies of charged states, and of those with a shallow or localised carrier.", "The remaining notes are on the crystal's structure and ground state.", "Another structure of this formula, one from the Materials Project in space group Cmmm, lies 9 meV per atom below the crystal."]}, "run_times": {"this_property": ["Our DFT code, r²SCAN single point (18 atoms, 48 k-points): 13 s on 4 vCPUs (AMD EPYC).", "Our DFT code, HSE06 single point (18 atoms, 48 k-points): 56 s on 16 vCPUs (AMD EPYC).", "Our DFT code, r²SCAN single point with band energies (18 atoms, 100 k-points, bands at 4 k-points): 22 s on 4 vCPUs (AMD EPYC).", "Our DFT code, r²SCAN DFPT Γ-point phonons, permittivity and Born charges with their ground state (18 atoms, 75 k-points, further k-points of its own for the field's response): 65 s on 16 vCPUs (AMD EPYC).", "pydefect, finite-size charge corrections, 20 runs: 2 to 4 s each on 4 vCPUs, summing to 53 s.", "Our DFT code, r²SCAN single point, 4 runs (90 atoms, 1 k-point): from 22 s to 1.7 min (charged cell) on 4 vCPUs (Intel Xeon), summing to 5.1 min.", "Our DFT code, r²SCAN single point with band energies (18 atoms, 100 k-points, bands at 15 k-points): 51 s on 4 vCPUs (Intel Xeon).", "Its runs, timed or not, include those on the perfect crystal, and any on an element, but not those behind its hull of competing phases."]}}